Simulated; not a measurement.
{"formula": "K2OsCOBr5", "space_group": "Pnma", "property": "surface energy and band edges", "of": {"face": "(0 0 1)", "termination": "O, with Br at 0.23 Å, C at 0.86 Å, Br at 1.04 Å, Br at 1.41 Å and 2 K at 2.01 Å beneath it as cut"}, "method": {"name": "r²SCAN+rVV10 on a slab, with HSE06 for the band edges that are marked so", "program": "dft", "known_error": "Magnets with a gap are untested, and on ten faces of other crystals ionisation energies were on average 0.8 eV too low in r²SCAN and 0.4 eV off in HSE06, and up to 1.7 and 1.1 too low."}, "notes": ["The slab was started in the crystal's magnetic order, and no other was tried at the face.", "The band edges are the crystal's own, and leave out the face's states in the gap.", "The moments are sizes, for each element's outermost atoms, however deep those lie. Each is within a sphere whose radius is about 0.4 of its atom's shortest bond, so a change in that bond at the face changes the value by that alone.", "The cut isn't flat, but goes round some atoms.", "The cut breaks 13.5 K–Br (3.45 to 3.80 Å) bonds per nm², for the two new faces together.", "The slab's atoms weren't shaken in DFT, so any distortion that orders the orbitals at the face may have been missed. In our tests with a U on six faces whose ions have a choice of orbitals, shaking lowered two surface energies, by 12 and 23%.", "The slab is bare and stoichiometric. A learned potential (PET-OMat) chose its cut and starting positions, from which r²SCAN+rVV10 relaxed it, with its middle held. A reconstruction may have been missed.", "The remaining notes are on the crystal's structure and ground state.", "A measured crystal that otherwise matches it is reported with a distortion to a lower symmetry, which the calculated one lacks.", "Without a U, the gap in r²SCAN+rVV10 of a compound with moments on an open d shell can be several times too narrow.", "With spin–orbit coupling a gap in r²SCAN+rVV10 is usually too narrow, so it needn't be nearer the real one than the gap without.", "The magnetic orders were compared without spin–orbit coupling, which is strong on Os, and can change which is lowest.", "r²SCAN+rVV10 can choose the wrong magnetic order, or give one to a crystal that really has none."], "caution": "The crystal's structure or ground state is in some doubt; see the notes after the results.", "structure": {"cell": {"a": 13.989, "b": 10.606, "c": 7.234}, "sites": [["K", "8d", 0.1423, 0.001, 0.1715], ["Os", "4c", 0.1135, 0.25, 0.6854], ["C", "4c", 0.0185, 0.25, 0.513], ["O", "4c", 0.4637, 0.25, 0.1063], ["Br", "4c", 0.0041, 0.25, 0.9623], ["Br", "4c", 0.2322, 0.25, 0.4251], ["Br", "4c", 0.2586, 0.25, 0.9112], ["Br", "8d", 0.1141, 0.014, 0.6941]], "relaxed_in": "r²SCAN+rVV10", "starting_structure": "a measured one from the Crystallography Open Database", "slab": {"atoms": 120, "thickness_A": 21.7, "surface_cell": {"a": 10.61, "b": 13.99, "gamma": 90.0}}}, "values": {"surface_energy_J_per_m2": 0.19, "ionisation_energy_eV": 6.47, "electron_affinity_eV": 5.49, "ionisation_energy_hse06_eV": 7.02, "electron_affinity_hse06_eV": 5.04, "gap_at_face_eV": 0.83, "filled_surface_states_above_valence_top_eV": 0.15, "tensile_surface_stress_averaged_over_directions_N_per_m": 0.0, "outer_atoms_move_out_from_slab_middle_A": {"O": 0.09}, "moment_within_spheres_of_topmost_atoms_μB": {"Os": 0.43}, "their_moment_within_spheres_in_the_crystal_μB": {"Os": 0.42}}, "ground_state": {"method": "r²SCAN+rVV10", "program": "dft", "energy_above_hull_meV_per_atom": 0, "magnetic_order": "antiferromagnetic"}, "notes_on_the_results": {"notes": ["The values leave out spin–orbit coupling, which takes the crystal's gap from 0.98 to 0.83 eV, and can move both band edges.", "The remaining notes are on the crystal's structure and ground state.", "The crystal's relaxation began in space group Pna2_1 with 40 atoms in the primitive cell, and ended within 0.03 Å of the higher symmetry of space group Pnma.", "The ground state's band edges weren't searched for again with spin–orbit coupling, so its gap with that may be too wide."]}, "run_times": {"this_property": ["The learned potential PET-OMat, first guess at the structure, which DFT may not use (40 atoms): 13 s on 4 vCPUs (AMD EPYC).", "The learned potential PET-OMat, screening and relaxations of candidate slabs, 4 runs: from 3.9 min (at most 96 atoms, 1 face) to 14 min (at most 96 atoms, 8 faces) on 16 vCPUs (AMD EPYC), summing to 34 min.", "r²SCAN+rVV10 relaxation in a fixed cell, 6 runs (spin-polarised, cell with vacuum): from 2.1 min (40 atoms, 12 k-points, 6 steps) to 9.2 min (120 atoms, 6 k-points, 7 steps) on 16 vCPUs (AMD EPYC), summing to 28 min.", "r²SCAN+rVV10 single point, 12 runs (spin-polarised): from 40 s (40 atoms, 36 k-points) to 6.0 min (120 atoms, 9 k-points, cell with vacuum) on 16 vCPUs, summing to 25 min.", "r²SCAN+rVV10 single point with band energies, 5 runs (spin-polarised): from 16 s (40 atoms, 8 k-points, bands at 1 k-point) to 8.9 min (120 atoms, 9 k-points, bands at 14 k-points, cell with vacuum) on 16 vCPUs (AMD EPYC), summing to 23 min.", "HSE06 single point with band energies (40 atoms, 4 k-points, bands at 2 k-points, spin-polarised): 82 s on 32 vCPUs (Intel Xeon).", "HSE06 single point, 3 runs (spin-polarised, cell with vacuum): from 3.9 min (40 atoms, 6 k-points) to 16 min (80 atoms, 4 k-points) on 16 vCPUs (AMD EPYC), summing to 29 min.", "Together these used 38 vCPU-hours.", "These runs were for 3 cuts of its faces together."]}}